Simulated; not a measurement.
{"formula": "NaVWO6", "space_group": "Cm", "property": "spin–orbit splittings at the band edges", "method": {"name": "r²SCAN with spin–orbit coupling", "program": "dft", "known_error": "In our tests on 11 semiconductors with no atom heavier than tellurium, r²SCAN's split-off energies were typically 5% under the measured ones (in Carrier and Wei, arXiv:cond-mat/0403409), while its gaps are usually too narrow, and its spin splittings have had only one test against measurement (Sakano et al., arXiv:1205.3005)."}, "notes": ["The bands, and so the gap, were made self-consistent with spin–orbit coupling, with no atom moved.", "Coordinates of k are in the reciprocal axes of the conventional cell.", "The remaining notes are on the crystal's structure and ground state.", "In a chromate or an alkali metal's vanadate, the gap in r²SCAN can be too wide, as four were by 15 to 23% in our tests."], "structure": {"cell": {"a": 9.437, "b": 3.667, "c": 7.224, "beta": 112.26}, "sites": [["Na", "2a", 0, 0, 0], ["V", "2a", 0.1894, 0, 0.6539], ["W", "2a", 0.8241, 0, 0.3832], ["O", "2a", 0.0248, 0, 0.6902], ["O", "2a", 0.3166, 0, 0.4574], ["O", "2a", 0.3223, 0, 0.8743], ["O", "2a", 0.674, 0, 0.1527], ["O", "2a", 0.703, 0, 0.5775], ["O", "2a", 0.984, 0, 0.3159]], "relaxed_in": "r²SCAN", "starting_structure": "a calculated one from the Alexandria database"}, "values": {"r²SCAN_gap_without_the_coupling_eV": 3.26, "r²SCAN_gap_with_the_coupling_eV": 3.24, "valence_top_at": "near k = (1, 0.17, 0)", "conduction_bottom_at": "near k = (0.81, 0.42, 0.11)", "valence_spin_splitting_meV": 11, "conduction_spin_splitting_meV": 20}, "ground_state": {"method": "r²SCAN", "program": "dft", "energy_above_hull_meV_per_atom": 14, "magnetic_order": "none"}, "notes_on_the_results": {"notes": ["Without the coupling, neither edge is a threefold level that lies clear of the other bands, so no split-off energy is given.", "Spins at the valence edge: the band's two branches lie 11 meV apart, with their spins along [3 0 2]. The edge is a valley away from the k-points at which time reversal makes them meet, so it has no linear coefficient.", "Spins at the conduction edge: the band's two branches lie 20 meV apart. The edge is a valley away from the k-points at which time reversal makes them meet, so it has no linear coefficient. Of such points the band comes nearest to the edge at the zone-boundary point k = (0.5, 0.5, −0.5), 12 meV higher, near which its branches part by 2αk, with α of 0.05 eV Å roughly along [0 1 0], under 0.05 along [3 3 −1], and next to nothing at right angles to both."]}, "run_times": {"this_property": ["r²SCAN+SOC single point with band energies (9 atoms, 100 k-points, with a search for the band edges over many further k-points): 16 s on 16 vCPUs (AMD EPYC)."]}}